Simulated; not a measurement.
{"series": "Loss of acac from Rh(acac)Z (Z neutral) as a radical, in the gas", "what_changes": "the ligand Z, which stays", "about": "These values are gathered from the members' own records, and the series may have further members that aren't given here. A pair of members is compared in the methods that have both. The methods disagree on it if two put it in opposite orders, each by more than any stated margin, and it's otherwise too close to tell if one is within that margin. Signs are counted likewise. A percentage is null where the mean size is within the margin. Agreement between methods doesn't show that they're right.", "quantities": [{"quantity": "the reaction's enthalpy at 298 K, in kJ/mol", "methods_and_checks": ["Single points, in Gaussian bases, on PBE0-D3(BJ) structures, with shared vibrational and spin–orbit terms. CCSD(T) is in a triple-zeta basis, with MP2's correction to quadruple zeta. A member may never have been made. The check that follows covers only the members that are marked as within it. On 30 measured transition metals' bond enthalpies (nearly all to F, Cl or methyl, and none of them to Zr or Hf), ωB97M-V is off by a mean of 18 kJ/mol (4.8%), and passes the marks that were set beforehand."], "members": [{"member": "Rh(acac)(cod) (Z = cod, 1,5-cyclooctadiene)", "ωB97M-V": 417.1, "PBE0-D3(BJ)": 410.7, "r²SCAN-D4": 429.3, "ωB97M(2)": 446.4, "CCSD(T)": 435.0}, {"member": "Rh(acac)(chd) (Z = chd, 1,3-cyclohexadiene)", "note": "ωB97M-V's reaction energy is 30 kJ/mol below CCSD(T)'s 474 (both electronic), so the main value is unsure. Its own record has more doubts.", "ωB97M-V": 429.6, "PBE0-D3(BJ)": 433.5, "r²SCAN-D4": 456.2, "ωB97M(2)": 467.4, "CCSD(T)": 459.1}, {"member": "Rh(acac)(C4H6) (Z = C4H6, butadiene)", "note": "ωB97M-V's reaction energy is 31 kJ/mol below CCSD(T)'s 460 (both electronic), so the main value is unsure.", "ωB97M-V": 414.2, "PBE0-D3(BJ)": 418.9, "r²SCAN-D4": 442.8, "ωB97M(2)": 452.9, "CCSD(T)": 445.1}], "agreement": {"margin": 4.0, "all methods": {"on_each_member's_sign": {"agree": 3, "disagree": 0}, "on_each_pair's_order": {"agree": 2, "disagree": 0, "too_close_to_tell": 1}}, "PBE0-D3(BJ) against ωB97M-V": {"on_each_member's_sign": {"agree": 3, "disagree": 0}, "on_each_pair's_order": {"agree": 2, "disagree": 0, "too_close_to_tell": 1}, "mean_difference": 0.733, "mean_absolute_difference_as_percent_of_the_mean_size": 1.2, "mean_absolute_difference_in_changes_between_members_as_percent_of_their_mean_size": 72.1}, "r²SCAN-D4 against ωB97M-V": {"on_each_member's_sign": {"agree": 3, "disagree": 0}, "on_each_pair's_order": {"agree": 2, "disagree": 0, "too_close_to_tell": 1}, "mean_difference": 22.5, "mean_absolute_difference_as_percent_of_the_mean_size": 5.3, "mean_absolute_difference_in_changes_between_members_as_percent_of_their_mean_size": 106.5}, "ωB97M(2) against ωB97M-V": {"on_each_member's_sign": {"agree": 3, "disagree": 0}, "on_each_pair's_order": {"agree": 2, "disagree": 0, "too_close_to_tell": 1}, "mean_difference": 35.3, "mean_absolute_difference_as_percent_of_the_mean_size": 8.4, "mean_absolute_difference_in_changes_between_members_as_percent_of_their_mean_size": 61.0}, "CCSD(T) against ωB97M-V": {"on_each_member's_sign": {"agree": 3, "disagree": 0}, "on_each_pair's_order": {"agree": 2, "disagree": 0, "too_close_to_tell": 1}, "mean_difference": 26.1, "mean_absolute_difference_as_percent_of_the_mean_size": 6.2, "mean_absolute_difference_in_changes_between_members_as_percent_of_their_mean_size": 84.4}}}]}